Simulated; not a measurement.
{"formula": "SrCuO2", "space_group": "Cmcm", "property": "Bader charges", "method": {"name": "r²SCAN, with Bader's analysis of the density", "program": "our DFT code", "known_error": "In our tests on over 100 crystals, our DFT code's and VASP's mean charges of an element differed by 0.01 e in the median, and by about 0.3 e at most, in perchlorates, where our DFT code's match a calculation with all the electrons."}, "notes": ["Sites are numbered by element in the order of the structure's list, and are given only where an element's atoms differ by 0.05 e or more.", "A Bader charge is not an oxidation state: in a salt it's usually smaller, and in an alloy it also counts how the atoms share the space.", "Our own script averages the atoms' charges, and gives any maximum of the density on a bond between two like atoms of a non-metal or metalloid to those atoms.", "The remaining notes are on the crystal's structure and ground state.", "r²SCAN can choose the wrong magnetic order, or give one to a crystal that really has none."], "caution": "The crystal's structure or ground state is in some doubt; see the notes after the results.", "values": {"mean_charges_e": {"Sr": 1.57, "Cu": 1.01, "O": -1.29}, "charges_of_unlike_sites_e": {"O1": -1.38, "O2": -1.2}, "mean_basin_volumes_Å3": {"Sr": 16.4, "Cu": 12.3, "O": 14.1}}, "structure": {"cell": {"a": 3.591, "b": 16.222, "c": 3.913}, "sites": [["Sr", "4c", 0, 0.168, 0.25], ["Cu", "4c", 0, 0.4384, 0.25], ["O", "4c", 0, 0.321, 0.25], ["O", "4c", 0, 0.5553, 0.25]], "relaxed_in": "r²SCAN", "starting_structure": "a calculated one from the Materials Project"}, "ground_state": {"method": "r²SCAN", "program": "our DFT code", "energy_above_hull_meV_per_atom": 0, "magnetic_order": "antiferromagnetic"}, "notes_on_the_results": {"notes": ["The remaining notes are on the crystal's structure and ground state.", "Without a U, the gap in r²SCAN of a compound with moments on an open d shell can be several times too narrow."]}, "run_times": {"this_property": ["Our DFT code, r²SCAN single point with Bader charges (16 atoms, 196 k-points, spin-polarised): 30 s on 16 vCPUs (AMD EPYC)."]}}